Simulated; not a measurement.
{"formula": "KNpF6", "space_group": "P-31c", "property": "effective masses", "method": {"name": "r²SCAN without spin–orbit coupling or phonons, as the bare bands' conductivity masses, averaged over each edge's carriers at 300 K", "program": "The DFT code and BoltzTraP2 26.3.1"}, "notes": ["A carrier's mass is the harmonic mean over directions.", "The distance to the next band is the least at one k-point, among the states within 0.1 eV of the edge.", "A density-of-states mass is that of one band with both spins which would hold as many carriers.", "The moments are held in their order, which a real crystal may have lost at 300 K. Another order, even of nearly the same energy, can halve or double a heavy mass.", "Values are capped at 50 mₑ. A heavier mass is only rough, and the interpolation's noise can make it far too light.", "In reality an actinide's 5f bands are much changed by spin–orbit coupling and by correlation, which are left out, so the figures for any edge that is made of them are only a rough guide.", "Coordinates of k are in the reciprocal axes of the conventional cell.", "The remaining notes are on the crystal's structure and ground state.", "A partly filled 5f shell has several states in r²SCAN, and a calculation can end in one that is up to 0.1 eV per atom above the lowest, with another gap and another ranking of the magnetic orders.", "The ground state's moments on neptunium are the spins alone, without the orbital moments that spin–orbit coupling brings. The real moments on neptunium, and their order, may be quite different, or they may vanish.", "r²SCAN puts the filled 5f levels of neptunium too high and the empty ones too low, so the real gap may be much wider than r²SCAN's, as it was by 1.5 to 2 eV in our tests of three dioxides.", "With spin–orbit coupling a gap in r²SCAN is usually too narrow, so it needn't be nearer the real one than the gap without.", "r²SCAN can choose the wrong magnetic order, or give one to a crystal that really has none."], "caution": "Some of these results are doubtful; see the notes after them.", "values": {"electron_mass_mₑ": "over 50", "electron_masses_by_direction_mₑ": {"in the ab plane": "over 50", "along c": "over 50"}, "electron_density_of_states_mass_mₑ": "over 50", "conduction_bottom_at": "M", "distance_to_the_next_conduction_band_of_its_spin_eV": 0.0, "distance_to_the_conduction_bottom_of_the_other_spin_eV": 0.5, "hole_mass_mₑ": "over 50", "hole_masses_by_direction_mₑ": {"in the ab plane": "over 50", "along c": "over 50"}, "hole_density_of_states_mass_mₑ": 27, "effective_density_of_valence_states_at_300_K_per_cm3": 3.6e+21, "valence_top_at": "near k = (0.67, −0.33, 0.17)", "distance_to_the_next_valence_band_of_its_spin_eV": 0.0, "distance_to_the_valence_top_of_the_other_spin_eV": 2.75}, "structure": {"cell": {"a": 5.459, "c": 12.385}, "sites": [["K", "2c", "1/3", "2/3", 0.25], ["Np", "2b", 0, 0, 0], ["F", "12i", 0.004, 0.3027, 0.1018]], "relaxed_in": "r²SCAN", "starting_structure": "a calculated one from the Alexandria database"}, "ground_state": {"method": "r²SCAN", "program": "dft", "energy_above_hull_meV_per_atom": 2, "magnetic_order": "ferromagnetic", "kind_of_order_is_decided_in_this_method": false}, "notes_on_the_results": {"notes": ["Spin–orbit coupling, which is left out, takes much of r²SCAN's gap, so the real masses may be far from these, and even several times lighter.", "The conduction band comes within 0.02 eV of its bottom at a point near k = (0.67, −0.33, 0.17) too.", "Electrons, whose edge lies at M: 1800 mₑ in the ab plane and 720 along c, with a harmonic mean of 1200. Their band comes within 0.02 eV of that edge at a point near k = (0.67, −0.33, 0.17), where the gap counts as direct. Their density-of-states mass, that of one band with both spins which would hold as many carriers as all their valleys do, is 51 mₑ. Two bands of one spin meet at the edge, to within 5 meV. The other spin's edge lies about 0.50 eV higher.", "Holes, whose edge lies at a point near k = (0.67, −0.33, 0.17): 130 mₑ in the ab plane and 1600 along c, with a harmonic mean of 190. Their density-of-states mass, that of one band with both spins which would hold as many carriers as all their valleys do, is 27.4 mₑ. At the edge's own wavevector, the next band of its spin lies 0.01 eV lower. Among the states within 0.1 eV of the edge, that vertical distance falls to zero. The other spin's edge lies about 2.75 eV lower.", "The gap of these bands, 1.36 eV, is well under HSE06's, 3.57, so their edges may be other states than the real ones, or have other shapes.", "The remaining notes are on the crystal's structure and ground state.", "The magnetic order is undecided, since the lowest states are too close to rank with confidence."], "on_the_method": {"known_error": "We have no test on magnets or on bands as narrow as its electrons' and holes', whose masses depend strongly on the functional, and whose real carriers often hop as small polarons."}}, "run_times": {"this_property": ["r²SCAN single point with band energies, 5 runs (16 atoms, 150 k-points, spin-polarised): from 30 s (bands at 35 k-points) to 2.2 min (bands at 320 k-points) on 16 vCPUs (Intel Xeon), summing to 5.6 min.", "BoltzTraP2, band interpolation and Boltzmann transport (16 atoms, 16 bands, 35 irreducible k-points): 8 s on 4 vCPUs (AMD EPYC).", "Together these used 90 vCPU-minutes."]}}